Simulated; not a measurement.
{"formula": "Ca7Al13", "space_group": "P-3m1", "property": "optical response and colour of a metal", "method": {"name": "r²SCAN", "program": "dft", "known_error": "In our tests on 21 metals, its reflectance near 633 nm missed the measured one by 4 percentage points in the median, but by 19 to 28 in copper, TiN and AuAl₂, and in an earlier test by 38 in VN."}, "notes": ["The spectrum is that of independent particles, without local fields or spin–orbit coupling. The free electrons' damping isn't calculated, but taken as 0.1 eV. The transitions between bands are smeared by 0.1 eV, and their lifetimes, which would smooth peaks and dips, are left out.", "A reflectance is a flat surface's at normal incidence, and the colour is that of its mirror reflection in daylight. They and ε are means over polarisations. The film is free-standing and has that mean ε, and the sunlight is AM1.5G. The sphere is far smaller than the wavelength, and a value for a range is a mean over photon energy. The dip is the lowest clear local minimum from 390 to 750 nm, and its place is only rough.", "The lowest plasmon is taken as the first energy at which ε₁ rises through zero with an ε₂ under 2, or under 5 if that zero is sharp. The strongest peak of energy loss can lie far higher. Over 8 eV ε₁ often grazes zero, so the plasmon can be many eV wide, and another zero could have counted. Its energy hasn't been tested against measurement."], "structure": {"cell": {"a": 5.64, "c": 16.05}, "sites": [["Ca", "1a", 0, 0, 0], ["Ca", "2c", 0, 0, 0.3933], ["Ca", "2d", "1/3", "2/3", 0.1088], ["Ca", "2d", "1/3", "2/3", 0.3216], ["Al", "2d", "1/3", "2/3", 0.6451], ["Al", "2d", "1/3", "2/3", 0.9163], ["Al", "3f", 0.5, 0, 0.5], ["Al", "6i", 0.1627, 0.8373, 0.785]], "relaxed_in": "r²SCAN", "starting_structure": "a guess, made by putting other elements into another crystal's structure, and relaxing or resizing it with learned potentials"}, "values": {"unscreened_plasma_energy_of_free_electrons_eV": 3.58, "least_unscreened_plasma_energy_over_polarisations_eV": 2.32, "polarisation_of_plasmon_and_onset": "across c", "lowest_plasmon_eV": 12.94, "interband_onset_eV": null, "reflectance_percent": {"450 nm": 59, "550 nm": 58, "633 nm": 55, "650 nm": 55}, "permittivity_at_633_nm": {"ε1": -1.6, "ε2": 19}, "dip_in_reflectance": {"wavelength_nm": 620, "reflectance_percent": 55}, "interband_ε2": {"0.5 eV": 80, "0.75 eV": 50, "1 eV": 41, "1.25 eV": 30, "1.5 eV": 22, "2 eV": 19, "3 eV": 14, "5 eV": 4.6}, "plasmonic_quality_−ε1/ε2_at_633_nm": 0.08, "colour_CIELAB": {"L*": 80, "a*": -2, "b*": -2, "C*": 3}, "sunlight_absorbed_by_an_opaque_piece_percent": 37, "daylight_through_a_10_nm_film_percent": 21, "width_of_hyperbolic_range_eV": 0.0, "absorption_of_a_small_sphere_in_water_um2_per_um3": {"400 to 700 nm": 15, "700 to 1350 nm": 5.4}, "mean_interband_ε2_from_800_to_2500_nm": 41}, "ground_state": {"method": "r²SCAN", "program": "dft", "energy_above_hull_meV_per_atom": 9, "magnetic_order": "none"}, "notes_on_the_results": {"notes": ["The free electrons' plasma energy is 3.58 eV (4.1 across c and 2.3 along c). The plasmon is given for light polarised across c, where the crystal conducts best. With the transitions between bands, the lowest plasmon lies at 12.94 eV, where that polarisation's ε₁ rises through zero and ε₂, with the free electrons' part, is 0.09.", "For light polarised across c, the ε₂ of the transitions between bands is already over 1 at 0.3 eV, the lowest energy that is looked at, so no onset is given. A clear window, in which it stays under 1 just above the plasmon, is looked for only where the plasmon lies under 5 eV.", "The absorption of a small sphere of it in water has no strong, clear peak between 0.5 and 5 eV, but rises to 99 μm² per μm³ by 5 eV. The sphere's plasmon needs ε₁ near −3.5 and a small ε₂."]}, "run_times": {"this_property": ["r²SCAN single point with independent-particle optics (20 atoms, 144 k-points, 218 bands, k·p interpolation between the k-points): 43 s on 16 vCPUs (AMD EPYC)."]}}